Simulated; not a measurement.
{"formula": "Fr2LiF3", "space_group": "C2/m", "property": "spin–orbit splittings at the band edges", "method": {"name": "r²SCAN with spin–orbit coupling", "program": "dft", "known_error": "In our tests on 11 semiconductors with no atom heavier than tellurium, r²SCAN's split-off energies were typically 5% under the measured ones (in Carrier and Wei, arXiv:cond-mat/0403409), while its gaps are usually too narrow, and its spin splittings have had only one test against measurement (Sakano et al., arXiv:1205.3005)."}, "notes": ["The bands, and so the gap, were made self-consistent with spin–orbit coupling, with no atom moved.", "The crystal has an inversion, which with time reversal keeps every level twofold, so no band's spins are split.", "Coordinates of k are in the reciprocal axes of the conventional cell.", "The remaining notes are on the crystal's structure and ground state.", "Rough estimates, from structures that learned potentials relaxed, put some other structures of this formula higher, and DFT didn't calculate them.", "Nearly all the compounds of Fr from which the hull is built are copies of like elements' compounds, so a missing competing phase is likelier than usual.", "The gap of a halide in r²SCAN is typically 25 to 35% too narrow, by our tests.", "With spin–orbit coupling a gap in r²SCAN is usually too narrow, so it needn't be nearer the real one than the gap without."], "values": {"r²SCAN_gap_without_the_coupling_eV": 5.96, "r²SCAN_gap_with_the_coupling_eV": 5.83, "valence_top_at": "zone-boundary point k = (1, 0, 0)", "conduction_bottom_at": "Γ", "valence_spin_splitting_meV": 0, "valence_spin_splitting_coefficient_α_eV_Å": 0, "conduction_spin_splitting_meV": 0, "conduction_spin_splitting_coefficient_α_eV_Å": 0}, "structure": {"cell": {"a": 12.228, "b": 6.24, "c": 8.602, "beta": 126.26}, "sites": [["Fr", "4i", 0.0779, 0, 0.3447], ["Fr", "4i", 0.3165, 0, 0.1902], ["Li", "4i", 0.3894, 0, 0.8316], ["F", "4g", 0, 0.2781, 0], ["F", "4i", 0.2167, 0, 0.777], ["F", "4i", 0.3844, 0, 0.6084]], "relaxed_in": "r²SCAN", "starting_structure": "a guess, made by putting other elements into another crystal's structure, with its cell estimated from like compounds, by learned potentials and a fit to DFT's volumes"}, "ground_state": {"method": "r²SCAN", "program": "dft", "energy_above_hull_meV_per_atom": 12, "magnetic_order": "none"}, "notes_on_the_results": {"notes": ["Without the coupling, neither edge is a threefold level that lies clear of the other bands, so no split-off energy is given."]}, "run_times": {"this_property": ["r²SCAN+SOC single point with band energies (12 atoms, 36 k-points, with a search for the band edges over many further k-points): 98 s on 16 vCPUs (AMD EPYC)."]}}